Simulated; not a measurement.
{"formula": "Ba4Sr8Ca", "space_group": "R-3m", "property": "electric field gradients and quadrupole couplings", "method": {"name": "r²SCAN", "program": "dft", "known_error": "In our tests on 74 crystals, 83 quadrupole couplings of various elements lay typically 10% from the measured ones, and within 25% four times in five, though small ones can be far off."}, "notes": ["The gradients are for atoms at rest. Vzz is the tensor's principal value of largest size. A coupling is the size of eQVzz/h, for the isotope's tabulated quadrupole moment Q (Stone, IAEA, INDC(NDS)-0833, 2021). A site's number counts its element's sites in the structure's order."], "caution": "Some of these results are doubtful; see the notes after them.", "values": {"sites": {"Ba1": {"Vzz_1e21_V_per_m2": -1.72, "asymmetry": 0.0, "Vzz_axis": "along c", "isotope": "137Ba", "quadrupole_coupling_size_MHz": 9.82, "highest_NQR_line_MHz": 4.91}, "Ba2": {"Vzz_1e21_V_per_m2": 0.69, "asymmetry": 0.0, "Vzz_axis": "along c", "isotope": "137Ba", "quadrupole_coupling_size_MHz": 3.96, "highest_NQR_line_MHz": 1.98}, "Sr1": {"Vzz_1e21_V_per_m2": -0.45, "asymmetry": 0.0, "isotope": "87Sr", "quadrupole_coupling_size_MHz": 3.28, "highest_NQR_line_MHz": 0.547}, "Sr2": {"Vzz_1e21_V_per_m2": 0.09, "asymmetry": 0.0, "isotope": "87Sr", "quadrupole_coupling_size_MHz": 0.652, "highest_NQR_line_MHz": 0.109}, "Sr3": {"Vzz_1e21_V_per_m2": 1.32, "asymmetry": 0.0, "isotope": "87Sr", "quadrupole_coupling_size_MHz": 9.77, "highest_NQR_line_MHz": 1.63}, "Sr4": {"Vzz_1e21_V_per_m2": -0.92, "asymmetry": 0.0, "isotope": "87Sr", "quadrupole_coupling_size_MHz": 6.77, "highest_NQR_line_MHz": 1.13}, "Ca": {"Vzz_1e21_V_per_m2": 0.56, "asymmetry": 0.0, "isotope": "43Ca", "quadrupole_coupling_size_MHz": 0.552, "highest_NQR_line_MHz": 0.118}}}, "structure": {"cell": {"a": 6.863, "c": 54.643}, "sites": [["Ba", "6c", 0, 0, 0.1529], ["Ba", "6c", 0, 0, 0.3835], ["Sr", "6c", 0, 0, 0.0749], ["Sr", "6c", 0, 0, 0.2318], ["Sr", "6c", 0, 0, 0.3087], ["Sr", "6c", 0, 0, 0.4609], ["Ca", "3a", 0, 0, 0]], "relaxed_in": "r²SCAN", "starting_structure": "a calculated one from the Alexandria database"}, "ground_state": {"method": "r²SCAN", "program": "dft", "energy_above_hull_meV_per_atom": 27, "magnetic_order": "none"}, "notes_on_the_results": {"notes": ["At Sr1, Sr2, Sr3, Sr4 and Ca, a coarser mesh of k-points may change the gradient by up to a quarter, or by 0.04 × 10²¹ V/m² where it is small."]}, "run_times": {"this_property": ["r²SCAN single point with electric field gradients, 2 runs (13 atoms): 10 s (128 k-points) and 16 s (338 k-points) on 16 vCPUs (AMD EPYC)."]}}